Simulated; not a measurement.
{"formula": "Na4FeO4", "space_group": "P-1", "property": "infrared spectrum", "method": {"name": "r²SCAN+U (U = 2.5 eV on Fe), from the harmonic vibrations at Γ and the Born charges, with those charges from Berry phases, and with the electronic permittivity in HSE06", "program": "dft", "known_error": "In our tests of r²SCAN on 200 measured infrared and Raman lines of 41 crystals, half of the frequencies were within 1.6% and nine in ten within 7%, soft ones worst, but no intensity was compared with a measurement; none of those tests was on a magnet."}, "notes": ["In our tests HSE06's electronic permittivity was 5% below the measured one in MnO, and 7 to 25% below PBEsol+U's in four oxides.", "By symmetry, the optical modes are 27Ag, seen in Raman spectra alone; and 24Au, seen in infrared spectra alone.", "Only a few kinds of bond are examined in naming a mode's motion, so it may also stretch others.", "The lines are at their harmonic, transverse frequencies. Stability away from Γ wasn't calculated. Intensities are areas, averaged over directions and for a mole of the formula as it's written. A relative one has the largest as 100, and is null where symmetry forbids the line. Only the main shares of the kinetic energy are given.", "The remaining notes are on the crystal's structure and ground state.", "In our tests on oxides, the gap in r²SCAN with a U missed measured ones by 0.5 eV on average, and was about as often too wide as too narrow.", "r²SCAN+U can choose the wrong magnetic order, or give one to a crystal that really has none."], "caution": "Some of these results are doubtful; see the notes after them.", "values": {"infrared_active_lines": 24, "strongest_line_cm-1": 624, "its_intensity_km_per_mol": 951, "total_intensity_km_per_mol": 3552, "highest_polar_longitudinal_frequency_cm-1": 732, "lines": [{"frequency_cm-1": 59, "symmetry": "Ag", "relative_intensity": null, "raman_active": true, "kinetic_energy": "Na 66%, O 32%"}, {"frequency_cm-1": 97, "symmetry": "Au", "relative_intensity": 4, "raman_active": false, "kinetic_energy": "Na 72%, O 27%"}, {"frequency_cm-1": 104, "symmetry": "Ag", "relative_intensity": null, "raman_active": true, "kinetic_energy": "Na 59%, O 22%, Fe 19%"}, {"frequency_cm-1": 115, "symmetry": "Ag", "relative_intensity": null, "raman_active": true, "kinetic_energy": "O 34%, Na 34%, Fe 32%", "motion": "shifts FeO₄ groups"}, {"frequency_cm-1": 130, "symmetry": "Au", "relative_intensity": 8, "raman_active": false, "kinetic_energy": "Na 66%, O 31%"}, {"frequency_cm-1": 141, "symmetry": "Ag", "relative_intensity": null, "raman_active": true, "kinetic_energy": "Na 36%, Fe 35%, O 29%"}, {"frequency_cm-1": 142, "symmetry": "Au", "relative_intensity": 4, "raman_active": false, "kinetic_energy": "Na 87%"}, {"frequency_cm-1": 149, "symmetry": "Ag", "relative_intensity": null, "raman_active": true, "kinetic_energy": "Na 60%, Fe 25%, O 16%"}, {"frequency_cm-1": 164, "symmetry": "Ag", "relative_intensity": null, "raman_active": true, "kinetic_energy": "Na 79%"}, {"frequency_cm-1": 169, "symmetry": "Au", "relative_intensity": 2, "raman_active": false, "kinetic_energy": "Na 57%, O 41%"}, {"frequency_cm-1": 174, "symmetry": "Au", "relative_intensity": 5, "raman_active": false, "kinetic_energy": "Na 84%"}, {"frequency_cm-1": 179, "symmetry": "Ag", "relative_intensity": null, "raman_active": true, "kinetic_energy": "Na 66%, Fe 19%, O 15%"}, {"frequency_cm-1": 180, "symmetry": "Ag", "relative_intensity": null, "raman_active": true, "kinetic_energy": "Na 81%, O 17%"}, {"frequency_cm-1": 189, "symmetry": "Ag", "relative_intensity": null, "raman_active": true, "kinetic_energy": "Na 53%, O 33%"}, {"frequency_cm-1": 192, "symmetry": "Au", "relative_intensity": 2, "raman_active": false, "kinetic_energy": "Na 65%, O 29%"}, {"frequency_cm-1": 204, "symmetry": "Ag", "relative_intensity": null, "raman_active": true, "kinetic_energy": "Na 60%, O 40%"}, {"frequency_cm-1": 208, "symmetry": "Au", "relative_intensity": 5, "raman_active": false, "kinetic_energy": "Na 45%, O 40%"}, {"frequency_cm-1": 211, "symmetry": "Au", "relative_intensity": 8, "raman_active": false, "kinetic_energy": "Na 56%, O 40%"}, {"frequency_cm-1": 212, "symmetry": "Ag", "relative_intensity": null, "raman_active": true, "kinetic_energy": "Na 92%"}, {"frequency_cm-1": 220, "symmetry": "Ag", "relative_intensity": null, "raman_active": true, "kinetic_energy": "Na 81%, O 18%"}, {"frequency_cm-1": 221, "symmetry": "Au", "relative_intensity": 4, "raman_active": false, "kinetic_energy": "Na 73%, O 22%"}, {"frequency_cm-1": 225, "symmetry": "Au", "relative_intensity": 5, "raman_active": false, "kinetic_energy": "Na 94%"}, {"frequency_cm-1": 235, "symmetry": "Au", "relative_intensity": 15, "raman_active": false, "kinetic_energy": "Na 62%, O 30%"}, {"frequency_cm-1": 239, "symmetry": "Ag", "relative_intensity": null, "raman_active": true, "kinetic_energy": "O 49%, Na 44%"}, {"frequency_cm-1": 245, "symmetry": "Ag", "relative_intensity": null, "raman_active": true, "kinetic_energy": "Na 53%, O 46%"}, {"frequency_cm-1": 253, "symmetry": "Au", "relative_intensity": 5, "raman_active": false, "kinetic_energy": "Na 60%, O 35%"}, {"frequency_cm-1": 258, "symmetry": "Au", "relative_intensity": 15, "raman_active": false, "kinetic_energy": "Na 59%, O 23%, Fe 18%"}, {"frequency_cm-1": 258, "symmetry": "Ag", "relative_intensity": null, "raman_active": true, "kinetic_energy": "Na 55%, O 44%"}, {"frequency_cm-1": 265, "symmetry": "Ag", "relative_intensity": null, "raman_active": true, "kinetic_energy": "Na 80%"}, {"frequency_cm-1": 268, "symmetry": "Au", "relative_intensity": 6, "raman_active": false, "kinetic_energy": "Na 41%, O 34%, Fe 25%"}, {"frequency_cm-1": 271, "symmetry": "Ag", "relative_intensity": null, "raman_active": true, "kinetic_energy": "Na 75%, O 17%"}, {"frequency_cm-1": 283, "symmetry": "Au", "relative_intensity": 8, "raman_active": false, "kinetic_energy": "Na 77%, O 22%"}, {"frequency_cm-1": 284, "symmetry": "Ag", "relative_intensity": null, "raman_active": true, "kinetic_energy": "Na 70%, O 26%"}, {"frequency_cm-1": 304, "symmetry": "Au", "relative_intensity": 29, "raman_active": false, "kinetic_energy": "O 64%, Na 22%"}, {"frequency_cm-1": 321, "symmetry": "Au", "relative_intensity": 2, "raman_active": false, "kinetic_energy": "O 72%, Na 28%", "motion": "bends FeO₄ groups"}, {"frequency_cm-1": 322, "symmetry": "Ag", "relative_intensity": null, "raman_active": true, "kinetic_energy": "O 67%, Na 32%"}, {"frequency_cm-1": 339, "symmetry": "Au", "relative_intensity": 2, "raman_active": false, "kinetic_energy": "O 83%", "motion": "bends FeO₄ groups"}, {"frequency_cm-1": 347, "symmetry": "Ag", "relative_intensity": null, "raman_active": true, "kinetic_energy": "O 82%", "motion": "bends FeO₄ groups"}, {"frequency_cm-1": 359, "symmetry": "Ag", "relative_intensity": null, "raman_active": true, "kinetic_energy": "O 86%", "motion": "bends FeO₄ groups"}, {"frequency_cm-1": 395, "symmetry": "Au", "relative_intensity": 9, "raman_active": false, "kinetic_energy": "O 78%", "motion": "bends FeO₄ groups"}, {"frequency_cm-1": 395, "symmetry": "Ag", "relative_intensity": null, "raman_active": true, "kinetic_energy": "O 91%", "motion": "bends FeO₄ groups"}, {"frequency_cm-1": 398, "symmetry": "Ag", "relative_intensity": null, "raman_active": true, "kinetic_energy": "O 88%", "motion": "bends FeO₄ groups"}, {"frequency_cm-1": 405, "symmetry": "Au", "relative_intensity": 0, "raman_active": false, "kinetic_energy": "O 97%", "motion": "bends FeO₄ groups"}, {"frequency_cm-1": 590, "symmetry": "Au", "relative_intensity": 40, "raman_active": false, "kinetic_energy": "O 87%", "motion": "stretches Fe–O antisymmetrically"}, {"frequency_cm-1": 621, "symmetry": "Ag", "relative_intensity": null, "raman_active": true, "kinetic_energy": "O 74%, Fe 26%", "motion": "stretches Fe–O antisymmetrically"}, {"frequency_cm-1": 624, "symmetry": "Au", "relative_intensity": 100, "raman_active": false, "kinetic_energy": "O 66%, Fe 33%", "motion": "stretches Fe–O antisymmetrically"}, {"frequency_cm-1": 627, "symmetry": "Au", "relative_intensity": 94, "raman_active": false, "kinetic_energy": "O 65%, Fe 34%", "motion": "stretches Fe–O antisymmetrically"}, {"frequency_cm-1": 636, "symmetry": "Ag", "relative_intensity": null, "raman_active": true, "kinetic_energy": "O 75%, Fe 24%", "motion": "stretches Fe–O antisymmetrically"}, {"frequency_cm-1": 650, "symmetry": "Ag", "relative_intensity": null, "raman_active": true, "kinetic_energy": "O 71%, Fe 29%", "motion": "stretches Fe–O antisymmetrically"}, {"frequency_cm-1": 671, "symmetry": "Au", "relative_intensity": 2, "raman_active": false, "kinetic_energy": "O 99%", "motion": "stretches Fe–O symmetrically"}, {"frequency_cm-1": 675, "symmetry": "Ag", "relative_intensity": null, "raman_active": true, "kinetic_energy": "O 99%", "motion": "stretches Fe–O symmetrically"}]}, "structure": {"cell": {"a": 5.728, "b": 5.734, "c": 8.14, "alpha": 72.28, "beta": 88.15, "gamma": 69.52}, "sites": [["Na", "2i", 0.2093, 0.0967, 0.3652], ["Na", "2i", 0.2295, 0.7504, 0.1655], ["Na", "2i", 0.2614, 0.2977, 0.9814], ["Na", "2i", 0.2774, 0.4519, 0.567], ["Fe", "2i", 0.2796, 0.9085, 0.748], ["O", "2i", 0.0297, 0.1888, 0.615], ["O", "2i", 0.0984, 0.7443, 0.8918], ["O", "2i", 0.4744, 0.0671, 0.7991], ["O", "2i", 0.4946, 0.3364, 0.3278]], "relaxed_in": "r²SCAN+U (U = 2.5 eV on Fe)", "starting_structure": "a measured one from the Crystallography Open Database"}, "ground_state": {"method": "r²SCAN+U", "program": "dft", "energy_above_hull_meV_per_atom": 0, "magnetic_order": "antiferromagnetic"}, "notes_on_the_results": {"notes": ["The second strongest line, at 627 cm⁻¹, is 94% as strong as the strongest, so a small error could make them change places.", "The Born charges, as means over directions and each element's atoms, are 1.06 for Na, 2.47 for Fe and −1.68 for O. A line's dipole needn't follow from the mean Born charges, since their principal values run from 0.61 to 1.41 for Na, from 1.88 to 2.99 for Fe and from −2.97 to −0.86 for O."]}, "run_times": {"this_property": ["r²SCAN+U finite-difference Γ-point phonons with their ground state (36 atoms, 54 k-points, spin-polarised): 25 min on 16 vCPUs (AMD EPYC).", "r²SCAN+U single point with Berry-phase polarisation, 55 runs (36 atoms, 112 k-points, spin-polarised): 36 s to 2.0 min each on 16 vCPUs (AMD EPYC), summing to 87 min.", "HSE06 single point (36 atoms, 24 k-points, spin-polarised): 22 min on 16 vCPUs (AMD EPYC).", "HSE06 DFPT permittivity and Born charges with their ground state (36 atoms, 24 k-points, further k-points of its own for the field's response, spin-polarised): 13 min on 32 vCPUs (AMD EPYC).", "Together these used 43 vCPU-hours."]}}